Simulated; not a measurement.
{"formula": "Hf3N4", "space_group": "I-43d", "property": "relaxed structure and ground state", "method": {"name": "revPBE", "program": "dft", "in_general": "The crystal is relaxed with density functional theory in a plane-wave PAW code, using revPBE, a GGA functional, with spin. DFT starts from a learned potential's guess (PET-MAD or PET-OMat) where that lies near the starting structure, and from the starting structure too where the guess goes far. A few collinear magnetic orders are tried wherever a moment survives, and the relaxation keeps the starting symmetry unless such an order lowers it. All this is at 0 K, for perfectly ordered crystals, without zero-point energy, spin–orbit coupling, a Hubbard U or long-range dispersion forces."}, "values": {"volume_Å3_per_atom": 11.09, "density_g_per_cm3": 12.65, "formation_energy_eV_per_atom": -1.341, "band_gap_eV": 1.06, "least_direct_gap_eV": 1.06, "magnetic_order": "none"}, "structure": {"cell": {"a": 6.772}, "sites": [["Hf", "12a", 0.375, 0, 0.25], ["N", "16c", 0.0649, 0.0649, 0.0649]], "relaxed_in": "revPBE", "starting_structure": "a measured one from the Crystallography Open Database", "before_relaxation": {"space_group": "I-43d", "cell": {"a": 6.701}, "sites": [["Hf", "12a", 0.375, 0, 0.25], ["N", "16c", 0.063, 0.063, 0.063]]}}, "measured": ["Measured at an unlisted temperature: a = 6.701 Å (Zerr et al., Nature Materials, 2003; COD 1533300). That crystal was made under high pressure. The relaxed volume is 3.2% larger. In the measured cell, the relaxed fractional coordinates put every atom within 0.03 Å of its measured place."], "notes_on_the_results": {"notes": ["Relaxed Hf₃N₄: space group I-43d, 14 atoms in the primitive cell, 11.09 Å³ per atom, 12.65 g/cm³", "Neighbours: Hf has 8 N (4 at 2.22 and 4 at 2.48 Å) and 12 Hf (8 at 3.17 and 4 at 3.79 Å). N has 6 Hf (3 at 2.22 and 3 at 2.48 Å).", "Formation energy: −1.341 eV per atom, from hcp Hf (space group P6_3/mmc) and N₂ molecules.", "Magnetism: no moments survive from a start with parallel spins.", "Band gap (revPBE): 1.06 eV, direct, at Γ."]}, "run_times": {"this_calculation": ["revPBE single point, 2 runs (14 atoms): 8 s (4×4×4 k-mesh, spin-polarised) and 9 s (7×7×7 k-mesh) on 4 vCPUs (Intel Xeon).", "revPBE relaxation (14 atoms, 4×4×4 k-mesh, 6 steps): 8 s on 4 vCPUs (Intel Xeon).", "revPBE single point with band energies, 2 runs (14 atoms, 4×4×4 k-mesh): 7 s (bands at 32 k-points) and 7 s (bands at 2 k-points) on 4 vCPUs.", "Together these used 2.6 vCPU-minutes."]}}